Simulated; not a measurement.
{"formula": "Cs3Sb2Cl9", "space_group": "P-3m1", "property": "the gap and the moments in a hybrid functional", "method": {"name": "a hybrid functional, starting from the crystal as relaxed in r²SCAN+rVV10", "program": "dft", "settings": {"hybrid": "r2SCANh"}, "run_in": "r²SCANh", "as_run": ["The DFT code calculated the crystal as relaxed in r²SCAN+rVV10, with no atom moved, in r²SCANh, which has 10% exact exchange at every range, with the rest of exchange and correlation from r²SCAN."], "in_general": "Bands and any moments are made self-consistent in the hybrid from the ground state's magnetic order, with atoms held and without spin–orbit coupling. The less a crystal screens, the more exact exchange it needs. In our tests against 125 nonmagnetic solids' measured gaps, HSE06 was mostly nearer where PBE0 gave under 5 eV, which averaged 0.5 too wide. PBE0 was nearer above. Beyond 6.5 eV both fell short. The DFT code gives the levels and the moments, and our own scripts find the band edges among them."}, "notes": ["The DFT code calculated the crystal as relaxed in r²SCAN+rVV10, with no atom moved, in r²SCANh, which has 10% exact exchange at every range, with the rest of exchange and correlation from r²SCAN."], "structure": {"cell": {"a": 7.497, "c": 9.232}, "sites": [["Cs", "1a", 0, 0, 0], ["Cs", "2d", "1/3", "2/3", 0.3311], ["Sb", "2d", "1/3", "2/3", 0.8094], ["Cl", "3e", 0.5, 0, 0], ["Cl", "6i", 0.1714, 0.8286, 0.6611]], "relaxed_in": "r²SCAN+rVV10", "starting_structure": "a measured one from the Crystallography Open Database"}, "values": {"band_gap_by_r²SCANh_in_eV": 2.95}, "notes_on_the_results": {"notes": ["Band gap (r²SCANh): 2.95 eV, indirect, from Γ to a point near k = (0, 0.17, 0.42). The least direct gap is 3.05 eV, at Γ. r²SCAN+rVV10's own gap is 2.44 eV, and its least direct gap is 2.53 eV. Here k is in the reciprocal axes of the conventional cell."]}, "run_times": {"this_calculation": ["r²SCANh single point with band energies (14 atoms, 18 k-points, bands at 3 k-points): 40 s on 16 vCPUs (Intel Xeon)."]}}